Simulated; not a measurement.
{"formula": "PdCuAg", "space_group": "Cmcm", "property": "optical response and colour of a metal", "method": {"name": "r²SCAN", "program": "dft", "known_error": "In our tests on 21 metals, its reflectance near 633 nm missed the measured one by 4 percentage points in the median, but by 19 to 28 in copper, TiN and AuAl₂, and in an earlier test by 38 in VN."}, "notes": ["The spectrum is that of independent particles, without local fields or spin–orbit coupling. The free electrons' damping isn't calculated, but taken as 0.1 eV. The transitions between bands are smeared by 0.1 eV, and their lifetimes, which would smooth peaks and dips, are left out.", "A reflectance is a flat surface's at normal incidence, and the colour is that of its mirror reflection in daylight. They and ε are means over polarisations. The film is free-standing and has that mean ε, and the sunlight is AM1.5G. The sphere is far smaller than the wavelength, and a value for a range is a mean over photon energy.", "r²SCAN puts the filled d bands of Cu and Ag too high, so any transitions from them begin too low, in a true metal by some tenths of an eV.", "The lowest plasmon is taken as the first energy at which ε₁ rises through zero with an ε₂ under 2, or under 5 if that zero is sharp."], "structure": {"cell": {"a": 2.753, "b": 15.605, "c": 4.08}, "sites": [["Pd", "4c", 0, 0.1065, 0.25], ["Cu", "4c", 0, 0.4592, 0.25], ["Ag", "4c", 0, 0.2944, 0.25]], "relaxed_in": "r²SCAN", "starting_structure": "a calculated one from the Alexandria database"}, "values": {"unscreened_plasma_energy_of_free_electrons_eV": 6.31, "least_unscreened_plasma_energy_over_polarisations_eV": 5.95, "polarisation_of_plasmon_and_onset": "along a", "lowest_plasmon_eV": null, "interband_onset_eV": null, "reflectance_percent": {"450 nm": 55, "550 nm": 56, "633 nm": 60, "650 nm": 61}, "permittivity_at_633_nm": {"ε1": -6.9, "ε2": 15}, "interband_ε2": {"0.5 eV": 48, "0.75 eV": 22, "1 eV": 18, "1.25 eV": 19, "1.5 eV": 17, "2 eV": 14, "3 eV": 9.8, "5 eV": 4.7}, "plasmonic_quality_−ε1/ε2_at_633_nm": 0.46, "colour_CIELAB": {"L*": 80, "a*": 2, "b*": 2, "C*": 3}, "sunlight_absorbed_by_an_opaque_piece_percent": 34, "daylight_through_a_10_nm_film_percent": 30, "width_of_hyperbolic_range_eV": 0.0, "absorption_of_a_small_sphere_in_water_um2_per_um3": {"400 to 700 nm": 21, "700 to 1350 nm": 5.8}, "mean_interband_ε2_from_800_to_2500_nm": 22}, "ground_state": {"method": "r²SCAN", "program": "dft", "energy_above_hull_meV_per_atom": 49, "magnetic_order": "none"}, "notes_on_the_results": {"notes": ["The free electrons' plasma energy is 6.31 eV (6.9 along a, 6.0 along b and 6.0 along c). The plasmon is given for light polarised along a, where the crystal conducts best. That polarisation's ε₁ first rises through zero at 6.60 eV, but with an ε₂ of 2.8 that is too damped to count as a plasmon. With such a loss a zero counts only if its width is under a fifth of its energy, and this one's width is 3.55 eV. That polarisation has no plasmon up to 24 eV.", "For light polarised along a, the ε₂ of the transitions between bands is already over 1 at 0.3 eV, the lowest energy that is looked at, so no onset is given.", "At 633 nm, depending on the polarisation, it reflects 60% along a, 58% along b and 63% along c, a contrast of 5 points.", "The absorption of a small sphere of it in water has no strong, clear peak between 0.5 and 5 eV, but rises to 99 μm² per μm³ by 5 eV. The sphere's plasmon needs ε₁ near −3.5 and a small ε₂.", "From 6.61 eV to 6.78 eV, ε₁ is negative for one polarisation and positive for another. But to count as hyperbolic it has to be larger in size than ε₂ in both, and no such range is 0.05 eV wide. Within that stretch it comes nearest at 6.68 eV, where ε is 0.11 + 2.8i along a, −0.09 + 2.5i along b and −0.03 + 2.4i along c."]}, "run_times": {"this_property": ["r²SCAN single point with independent-particle optics (6 atoms, 972 k-points, 97 bands, k·p interpolation between the k-points): 3.2 min on 4 vCPUs (Intel Xeon)."]}}